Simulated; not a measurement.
{"formula": "Sr3Ge2Si2", "space_group": "Immm", "property": "plasma frequency and Fermi velocity", "method": {"name": "r²SCAN", "program": "The DFT code and BoltzTraP2 26.3.1", "known_error": "In our tests on 28 metals, its plasma frequencies missed the measured ones by 13% in the median and were mostly too high, most of all in the magnets Fe and FeSn, at 1.7 and 2.6 times the measured."}, "notes": ["BoltzTraP2 interpolated the bands from 214 irreducible k-points. The sums over the Fermi surface are at 300 K, without spin–orbit coupling. The plasma frequency is Drude's, unscreened. All electrons are taken to have one mean free path λ, which isn't calculated. Correlations that make electrons heavier are left out."], "structure": {"cell": {"a": 4.098, "b": 4.798, "c": 18.644}, "sites": [["Sr", "2a", 0, 0, 0], ["Sr", "4j", 0.5, 0, 0.1818], ["Ge", "4j", 0.5, 0, 0.3595], ["Si", "4i", 0, 0, 0.4353]], "relaxed_in": "r²SCAN", "starting_structure": "a calculated one from the Open Quantum Materials Database"}, "values": {"plasma_frequency_eV": 3.24, "rms_fermi_velocity_1e5_m_per_s": 4.63, "resistivity_times_mean_free_path_1e-16_ohm_m2": 23.4, "lowest_plasma_frequency_eV": 2.21, "highest_plasma_frequency_eV": 4.64, "resistivity_times_mean_free_path_along_best_axis_1e-16_ohm_m2": 12.6, "resistivity_times_mean_free_path_along_worst_axis_1e-16_ohm_m2": 41.5}, "ground_state": {"method": "r²SCAN", "program": "dft", "energy_above_hull_meV_per_atom": 37, "magnetic_order": "none"}, "notes_on_the_results": {"notes": ["The plasma frequency is 4.64 eV along a, 2.24 along c and 2.21 along b, with a root mean square of 3.24. On their own k-mesh, these sums have 0.49 states per eV and atom at the Fermi level.", "The resistivity times λ is 12.6 × 10⁻¹⁶ Ω m² along a, 40.7 along c and 41.5 along b, with a harmonic mean of 23.4."]}, "run_times": {"this_property": ["r²SCAN single point with band energies (7 atoms, 336 k-points, bands at 93 k-points): 19 s on 4 vCPUs (AMD EPYC).", "r²SCAN single point with band energies, 2 runs (7 atoms, 336 k-points): 10 s (bands at 214 k-points) and 10 s (bands at 320 k-points) on 16 vCPUs (AMD EPYC).", "BoltzTraP2, band interpolation and Boltzmann transport, 2 runs (7 atoms, 4 bands): 3 s (93 irreducible k-points) and 3 s (214 irreducible k-points) on 4 vCPUs (Intel Xeon).", "Together these used 7.0 vCPU-minutes."]}}